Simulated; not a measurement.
{"formula": "Na3TlCl6", "space_group": "C2", "property": "refractive index and optical absorption", "method": {"name": "r²SCAN+rVV10 by independent particles, moved to HSE06's gap, without excitons, local fields, phonons or spin–orbit coupling", "program": "dft", "known_error": "In our tests on 54 crystals with direct gaps over 1.2 eV, it missed the refractive index measured below the gap by 3% on average, while Abbe numbers were about a quarter too high, and absorption near the edge was often only half the measured."}, "notes": ["If p, d or f levels of Tl form a band edge, spin–orbit coupling mixes them, which can brighten a weak or forbidden transition, though not one that parity forbids.", "The onsets share the error of HSE06's gap. In our tests on 150 semiconductors to which it gave 1 to 4 eV, HSE06 missed the measured gap by 0.3 eV on average, and was up to about 1 eV too narrow in ionic ones.", "The remaining notes are on the crystal's structure and ground state.", "The gap of a halide in r²SCAN+rVV10 is typically 25 to 35% too narrow, by our tests."], "structure": {"cell": {"a": 6.836, "b": 11.711, "c": 6.74, "beta": 109.97}, "sites": [["Na", "2a", 0, 0, 0], ["Na", "2a", 0, 0.3305, 0], ["Na", "2b", 0, 0.4932, 0.5], ["Tl", "2a", 0, 0.6681, 0], ["Cl", "4c", 0.2337, 0.509, 0.2387], ["Cl", "4c", 0.2315, 0.6647, 0.7653], ["Cl", "4c", 0.2403, 0.8275, 0.2346]], "relaxed_in": "r²SCAN+rVV10", "starting_structure": "a calculated one, made by putting other elements into a structure from the Materials Project or the Crystallography Open Database and relaxing it with the learned potential PET-OMat"}, "values": {"refractive_index_at_long_wavelengths": 1.74, "electronic_permittivity": 3.03, "refractive_index_at_589_nm": 1.79, "refractive_index_at_589_nm_by_polarisation": {"at 41° from c": 1.78, "along b": 1.79, "at 21° from a": 1.8}, "birefringence_at_long_wavelengths": 0.016, "birefringence_at_589_nm": 0.017, "abbe_number": 21, "onset_of_direct_absorption_at_1_per_μm_eV": 3.89, "onset_above_band_gap_eV": 0.18, "onset_of_direct_absorption_at_10_per_μm_eV": 4.04, "direct_absorption_at_589_nm_per_μm": 0, "efficiency_of_an_ideal_solar_cell_0.5_μm_thick_by_direct_absorption_percent": 0.1}, "ground_state": {"method": "r²SCAN+rVV10", "program": "dft", "energy_above_hull_meV_per_atom": 4, "magnetic_order": "none"}, "notes_on_the_results": {"notes": ["Every transition is moved up by 0.84 eV, which makes the least direct gap 3.87 eV, as in HSE06. The band gap in HSE06 is 3.71 eV, and without phonons nothing is absorbed between the two.", "The transition across r²SCAN+rVV10's least direct gap, at Γ, is weak: its Kane energy 2|p|²/m is 0.79 eV, as a mean over polarisations. The first transition at that point whose mean Kane energy is 1 eV or more lies 0.09 eV higher.", "The polarisations' onsets lie close together: their spread, from where one reaches 1 per μm to where all do, is 0.08 eV.", "Up to 11 eV, the mean ε₂, smoothed by 0.1 eV, has peaks of 1.8 at 4.8 eV, 5.7 at 6.1 eV and 4.9 at 9.3 eV."]}, "run_times": {"this_property": ["HSE06 single point with band energies (10 atoms, 36 k-points, bands at 5 k-points): 37 s on 16 vCPUs (Intel Xeon).", "r²SCAN+rVV10 single point with independent-particle optics (10 atoms, 80 k-points, 88 bands, k·p interpolation between the k-points): 1.9 min on 4 vCPUs (Intel Xeon).", "r²SCAN+rVV10 single point with independent-particle optics (10 atoms, 80 k-points, 1 k-point for the optics, 21 empty bands): 67 s on 4 vCPUs (Intel Xeon).", "Together these used 22 vCPU-minutes."]}}